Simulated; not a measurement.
{"material": "SrHf₀.₅Ti₀.₅O₃/LaScO₃ on NdScO₃(001)", "family": "junctions of perovskite oxides", "design": {"substrate": "NdScO3", "face": "001", "first": "SrHf0.5Ti0.5O3", "second": "LaScO3"}, "junction": "SrHf₀.₅Ti₀.₅O₃/LaScO₃ on NdScO₃(001)", "structure": "perovskite", "substrate": "NdScO₃", "face": "(001)", "method": {"program": "dft", "version": "0.2.0 for most permittivities and relaxations of superlattices", "settings": "PAW at 520 eV. Each layer is relaxed in r²SCAN as a strained bulk crystal. Its band edges are those of a dielectric-dependent hybrid, which is PBE0 with its share of exact exchange set once to the inverse of the layer's electronic permittivity in r²SCAN. r²SCAN adds the shifts from a finer k-mesh and from spin–orbit coupling. The potentials at the atoms of an r²SCAN superlattice line up the two layers, whose middles are held while the interfaces relax, and the barriers are the mean of its two interfaces'."}, "check_against_measurements": {"summary": "The barrier for holes was compared with five measured junctions (Schafranek et al., 2011; Treske et al., 2015; Baniecki et al., 2017; Kim et al., 2019; Hoffmann et al., 2026), which are too few for a verdict. Two of the five are photoemission values that their authors think 0.3 and 0.4 eV too small, and two more junctions were left out since laboratories disagree. Its mean error was 0.58 eV in a value, more than the measured values' mean size of 0.34 eV, and 0.43 eV in a change between two junctions, which beats predicting no change (0.73 eV) only through one of the five. Two barriers calculated as 1.1 eV were measured as 0.16 and 0.30 eV, and one calculated as −0.54 eV as 0.15 eV. HSE06, which hadn't been chosen beforehand, did better on the same five, with 0.37 eV in a value and 0.16 eV in a change. The barrier for electrons did worse than predicting no change, with a mean error of 1.2 eV on six junctions, whose values were derived from valence offsets and gaps, or from tunnelling fits that their authors call underestimates (Kim et al., 2017 and 2019; Cho et al., 2021). Alloys and the gaps are unchecked.", "properties": {"barrier for holes": {"bar": "missed, with too few cases, an error in a change of 0.43 eV, against a bar of 0.35 and 0.73 for predicting no change, and an error in a value of 0.58 eV, against a bar of 0.17", "least_change_taken_as_resolved": "0.75 eV"}}, "failed": {"barrier for electrons": "an error in a change of 0.83 eV, against a bar of 0.13 and 0.27 for predicting no change"}}, "warnings": "An alloy is one small ordered cell, the interfaces are undoped, and the atoms don't vibrate. Whether a layer could be grown, or would relax its strain, separate or take another structure, is untested. Each bulk layer keeps a centre of inversion, so a ferroelectric is calculated unpolarised. The superlattice's free planes can polarise. In five junctions with a titanate, barring their moves in the plane changed the r²SCAN line-up by up to 0.05 eV. Relaxed in the DFT code's r²SCAN, eleven alloys' lattice constants lay from 0.1% below to 0.8% above the interpolated ones, so an alloy's strains can be out by that much. Two B cations in equal amounts are in rock-salt order, whose gap may be far from a random alloy's. The layers share an AO plane at one interface and a BO₂ plane at the other, and the barriers are the mean of the two. Those planes leave no charge even where the cations' valences differ, so any electron gas is left out.", "definitions": "The barrier for electrons is the second layer's conduction edge less the first's, and that for holes is the first's valence edge less the second's. Of the four methods, the last is the result, and the only one that the check against measurements speaks of. The substrate only sets the lattice in the plane. Strain is positive under tension, against a lattice that in an alloy is interpolated linearly between calculated ones.", "barriers_from_the_first_layer_into_the_second_eV": {"r²SCAN": {"electrons": 1.392, "holes": -0.107}, "HSE06": {"electrons": 1.598, "holes": -0.106}, "dielectric-dependent hybrid": {"electrons": 1.588, "holes": -0.084}, "that hybrid with spin–orbit coupling": {"electrons": 1.611, "holes": -0.093}}, "calculated_alignment": "between straddling and staggered, as one barrier is under 0.1 eV", "layers": [{"material": "SrHf₀.₅Ti₀.₅O₃", "is_an_ordered_model_of_an_alloy": true, "strains_along_the_cell_vectors_in_the_plane_percent": [0.55, 0.55], "principal_strains_in_the_plane_percent": [0.55, 0.55], "strain_along_the_growth_percent": -0.41, "mean_bonds_A": {"Hf–O": 2.073, "Ti–O": 1.969}, "mean_B_O_B_angles_degrees": {"in the plane": 165.8, "across the plane": 162.5}, "electronic_permittivity_r2scan": 4.75, "share_of_exact_exchange": 0.21, "orbitals_of_the_edges_r2scan": {"valence": {"O 2p": 0.997}, "conduction": {"O 2p": 0.03, "Hf 5d": 0.229, "Ti 3d": 0.739}}, "gap_eV": {"r²SCAN": 3.176, "HSE06": 4.307, "dielectric-dependent hybrid": 4.68, "that hybrid with spin–orbit coupling": 4.666}, "structure_before_relaxing_A": {"symbols": ["O", "O", "O", "O", "O", "O", "O", "O", "O", "O", "O", "O", "Hf", "Ti", "Ti", "Hf", "Sr", "Sr", "Sr", "Sr"], "cell": [[5.683, 0.0, 0.0], [0.0, 5.683, 0.0], [0.0, 0.0, 7.966811]], "positions": [[1.278675, 1.562825, -0.199174], [4.120175, 1.278675, 0.199174], [1.562825, 4.404325, -0.199174], [4.404325, 4.120175, 0.199174], [0.284145, 0.0, 1.991703], [2.557355, 2.8415, 1.991703], [1.278675, 1.562825, 4.182579], [4.120175, 1.278675, 3.784232], [1.562825, 4.404325, 4.182579], [4.404325, 4.120175, 3.784232], [-0.284145, 0.0, 5.975108], [3.125645, 2.8415, 5.975108], [0.0, 0.0, 0.0], [2.8415, 2.8415, 0.0], [0.0, 0.0, 3.983405], [2.8415, 2.8415, 3.983405], [2.8415, 0.0, 1.991703], [0.0, 2.8415, 1.991703], [2.8415, 0.0, 5.975108], [0.0, 2.8415, 5.975108]]}, "structure_after_relaxing_A": {"symbols": ["O", "O", "O", "O", "O", "O", "O", "O", "O", "O", "O", "O", "Hf", "Ti", "Ti", "Hf", "Sr", "Sr", "Sr", "Sr"], "cell": [[5.683, 0.0, 0.0], [0.0, 5.683, 0.0], [-0.009326, 0.0, 7.960343]], "positions": [[1.368503, 1.537003, 7.737979], [4.143018, 1.373307, 0.222974], [1.530656, 4.309693, 7.737369], [4.305172, 4.145997, 0.222364], [0.303165, 0.026705, 2.044628], [2.533672, 2.868205, 1.935544], [1.296855, 1.468193, 4.203146], [4.214666, 1.304497, 3.757808], [1.459009, 4.378503, 4.202536], [4.376819, 4.214807, 3.757197], [5.370509, -0.026705, 5.915715], [3.140002, 2.814795, 6.0248], [-0.0, -0.0, -0.0], [2.8415, 2.8415, -0.0], [-0.004663, -0.0, 3.980172], [2.836837, 2.8415, 3.980172], [2.857208, -0.059932, 1.988053], [-0.020371, 2.781568, 1.992119], [2.816466, 0.059932, 5.972291], [0.011045, 2.901432, 5.968224]]}}, {"material": "LaScO₃", "is_an_ordered_model_of_an_alloy": false, "strains_along_the_cell_vectors_in_the_plane_percent": [-0.87, -0.87], "principal_strains_in_the_plane_percent": [-0.87, -0.87], "strain_along_the_growth_percent": 0.62, "mean_bonds_A": {"Sc–O": 2.096}, "mean_B_O_B_angles_degrees": {"in the plane": 149.0, "across the plane": 148.7}, "electronic_permittivity_r2scan": 4.64, "share_of_exact_exchange": 0.215, "orbitals_of_the_edges_r2scan": {"valence": {"O 2p": 0.96, "La 5p": 0.011, "La 5d": 0.019, "La 4f": 0.006}, "conduction": {"O 2p": 0.024, "Sc 3d": 0.631, "La 5d": 0.103, "La 4f": 0.242}}, "gap_eV": {"r²SCAN": 4.462, "HSE06": 5.799, "dielectric-dependent hybrid": 6.185, "that hybrid with spin–orbit coupling": 6.184}, "structure_before_relaxing_A": {"symbols": ["O", "O", "O", "O", "O", "O", "O", "O", "O", "O", "O", "O", "Sc", "Sc", "Sc", "Sc", "La", "La", "La", "La"], "cell": [[5.683, 0.0, 0.0], [0.0, 5.683, 0.0], [0.0, 0.0, 8.149721]], "positions": [[1.278675, 1.562825, -0.20376], [4.120175, 1.278675, 0.20376], [1.562825, 4.404325, -0.20376], [4.404325, 4.120175, 0.20376], [0.284126, 0.0, 2.03743], [2.557374, 2.8415, 2.03743], [1.278675, 1.562825, 4.278621], [4.120175, 1.278675, 3.8711], [1.562825, 4.404325, 4.278621], [4.404325, 4.120175, 3.8711], [-0.284126, 0.0, 6.112291], [3.125626, 2.8415, 6.112291], [0.0, 0.0, 0.0], [2.8415, 2.8415, 0.0], [0.0, 0.0, 4.074861], [2.8415, 2.8415, 4.074861], [2.8415, 0.0, 2.03743], [0.0, 2.8415, 2.03743], [2.8415, 0.0, 6.112291], [0.0, 2.8415, 6.112291]]}, "structure_after_relaxing_A": {"symbols": ["O", "O", "O", "O", "O", "O", "O", "O", "O", "O", "O", "O", "Sc", "Sc", "Sc", "Sc", "La", "La", "La", "La"], "cell": [[5.683, 0.0, 0.0], [0.0, 5.683, 0.0], [0.0, 0.0, 8.156985]], "positions": [[1.167808, 1.678705, 7.732001], [4.009308, 1.162795, 0.424984], [1.673692, 4.520205, 7.732001], [4.515192, 4.004295, 0.424984], [0.547895, 0.162276, 2.039246], [2.293605, 3.003776, 2.039246], [1.167808, 1.678705, 4.503476], [4.009308, 1.162795, 3.653509], [1.673692, 4.520205, 4.503476], [4.515192, 4.004295, 3.653509], [5.135105, -0.162276, 6.117739], [3.389395, 2.679224, 6.117739], [0.0, 0.0, -0.0], [2.8415, 2.8415, -0.0], [0.0, -0.0, 4.078493], [2.8415, 2.8415, 4.078493], [2.89912, -0.222141, 2.039246], [-0.05762, 2.619359, 2.039246], [2.78388, 0.222141, 6.117739], [0.05762, 3.063641, 6.117739]]}}], "superlattice": {"thicknesses_A": {"LaScO₃": 22.4, "SrHf₀.₅Ti₀.₅O₃": 25.9}, "atoms_held": [1, 3, 6, 8, 11, 14, 17, 20, 23, 26, 29, 31, 34, 36, 39, 42, 45, 48, 51, 53, 56, 59, 63, 66, 70, 73, 76, 79, 82, 85, 89, 92, 95, 98, 102, 105, 108, 111, 115, 118], "structure_before_relaxing_A": {"symbols": ["O", "O", "O", "O", "O", "O", "O", "O", "O", "O", "O", "O", "O", "O", "O", "O", "O", "O", "O", "O", "O", "O", "O", "O", "O", "O", "O", "O", "O", "O", "O", "O", "O", "Sc", "Sc", "Sc", "Sc", "Sc", "Sc", "Sc", "Sc", "Sc", "Sc", "Sc", "La", "La", "La", "La", "La", "La", "La", "La", "La", "La", "La", "O", "O", "O", "O", "O", "O", "O", "O", "O", "O", "O", "O", "O", "O", "O", "O", "O", "O", "O", "O", "O", "O", "O", "O", "O", "O", "O", "O", "O", "O", "O", "O", "O", "O", "O", "O", "O", "O", "O", "Hf", "Hf", "Hf", "Ti", "Ti", "Ti", "Ti", "Ti", "Ti", "Ti", "Hf", "Hf", "Hf", "Sr", "Sr", "Sr", "Sr", "Sr", "Sr", "Sr", "Sr", "Sr", "Sr", "Sr", "Sr", "Sr"], "cell": [[5.683, 0.0, 0.0], [0.0, 5.683, 0.0], [-0.030309, 0.0, 48.302824]], "positions": [[1.137498, 1.678705, 47.877839], [1.167808, 1.678705, 7.732001], [1.167808, 1.678705, 15.888986], [4.009308, 1.162795, 8.581969], [4.009308, 1.162795, 16.738954], [1.643382, 4.520205, 47.877839], [1.673692, 4.520205, 7.732001], [1.673692, 4.520205, 15.888986], [4.515192, 4.004295, 8.581969], [4.515192, 4.004295, 16.738954], [0.547895, 0.162276, 2.039246], [0.547895, 0.162276, 10.196231], [0.547895, 0.162276, 18.353216], [2.293605, 3.003776, 2.039246], [2.293605, 3.003776, 10.196231], [2.293605, 3.003776, 18.353216], [1.167808, 1.678705, 4.503476], [1.167808, 1.678705, 12.660461], [1.167808, 1.678705, 20.817446], [4.009308, 1.162795, 3.653509], [4.009308, 1.162795, 11.810494], [4.009308, 1.162795, 19.967479], [1.673692, 4.520205, 4.503476], [1.673692, 4.520205, 12.660461], [1.673692, 4.520205, 20.817446], [4.515192, 4.004295, 3.653509], [4.515192, 4.004295, 11.810494], [4.515192, 4.004295, 19.967479], [5.135105, 5.520724, 6.117739], [5.135105, 5.520724, 14.274724], [3.389395, 2.679224, 6.117739], [3.389395, 2.679224, 14.274724], [3.389395, 2.679224, 22.431709], [0.0, 0.0, -0.0], [0.0, 0.0, 8.156985], [0.0, 0.0, 16.31397], [2.8415, 2.8415, 8.156985], [2.8415, 2.8415, 16.31397], [0.0, 0.0, 4.078493], [0.0, 0.0, 12.235478], [0.0, 0.0, 20.392463], [2.8415, 2.8415, 4.078493], [2.8415, 2.8415, 12.235478], [2.8415, 2.8415, 20.392463], [2.89912, 5.460859, 2.039246], [2.89912, 5.460859, 10.196231], [2.89912, 5.460859, 18.353216], [5.62538, 2.619359, 2.039246], [5.62538, 2.619359, 10.196231], [5.62538, 2.619359, 18.353216], [2.78388, 0.222141, 6.117739], [2.78388, 0.222141, 14.274724], [0.05762, 3.063641, 6.117739], [0.05762, 3.063641, 14.274724], [0.05762, 3.063641, 22.431709], [1.375497, 1.537003, 24.19943], [1.366171, 1.537003, 32.159773], [1.356845, 1.537003, 40.120116], [4.140686, 1.373307, 24.644768], [4.13136, 1.373307, 32.605111], [4.122034, 1.373307, 40.565454], [4.143018, 1.373307, 0.222974], [1.53765, 4.309693, 24.19882], [1.528324, 4.309693, 32.159163], [1.518998, 4.309693, 40.119506], [4.30284, 4.145997, 24.644158], [4.293514, 4.145997, 32.604501], [4.284188, 4.145997, 40.564844], [4.305172, 4.145997, 0.222364], [0.300833, 0.026705, 26.466422], [0.291507, 0.026705, 34.426765], [0.282181, 0.026705, 42.387108], [2.53134, 2.868205, 26.357338], [2.522014, 2.868205, 34.317681], [2.512688, 2.868205, 42.278024], [1.294523, 1.468193, 28.62494], [1.285197, 1.468193, 36.585283], [1.275871, 1.468193, 44.545626], [4.212334, 1.304497, 28.179602], [4.203008, 1.304497, 36.139945], [4.193682, 1.304497, 44.100288], [1.456677, 4.378503, 28.62433], [1.447351, 4.378503, 36.584673], [1.438025, 4.378503, 44.545016], [4.374487, 4.214807, 28.178991], [4.365161, 4.214807, 36.139334], [4.355835, 4.214807, 44.099677], [5.377503, 5.656295, 22.377166], [5.368177, 5.656295, 30.337509], [5.358851, 5.656295, 38.297852], [5.349525, 5.656295, 46.258195], [3.13767, 2.814795, 30.446594], [3.128344, 2.814795, 38.406937], [3.119018, 2.814795, 46.36728], [-0.002332, -0.0, 24.421794], [-0.011658, -0.0, 32.382137], [-0.020984, -0.0, 40.34248], [2.839168, 2.8415, 24.421794], [2.829842, 2.8415, 32.382137], [2.820516, 2.8415, 40.34248], [2.8415, 2.8415, -0.0], [-0.006995, -0.0, 28.401966], [-0.016321, -0.0, 36.362309], [-0.025647, -0.0, 44.322652], [2.834505, 2.8415, 28.401966], [2.825179, 2.8415, 36.362309], [2.815853, 2.8415, 44.322652], [2.854876, 5.623068, 26.409847], [2.84555, 5.623068, 34.37019], [2.836224, 5.623068, 42.330533], [5.660297, 2.781568, 26.413913], [5.650971, 2.781568, 34.374256], [5.641645, 2.781568, 42.334599], [2.82346, 0.059932, 22.433742], [2.814134, 0.059932, 30.394085], [2.804808, 0.059932, 38.354428], [2.795482, 0.059932, 46.314771], [0.008713, 2.901432, 30.390018], [-0.000613, 2.901432, 38.350361], [-0.009939, 2.901432, 46.310704]]}, "structure_after_relaxing_A": {"symbols": ["O", "O", "O", "O", "O", "O", "O", "O", "O", "O", "O", "O", "O", "O", "O", "O", "O", "O", "O", "O", "O", "O", "O", "O", "O", "O", "O", "O", "O", "O", "O", "O", "O", "Sc", "Sc", "Sc", "Sc", "Sc", "Sc", "Sc", "Sc", "Sc", "Sc", "Sc", "La", "La", "La", "La", "La", "La", "La", "La", "La", "La", "La", "O", "O", "O", "O", "O", "O", "O", "O", "O", "O", "O", "O", "O", "O", "O", "O", "O", "O", "O", "O", "O", "O", "O", "O", "O", "O", "O", "O", "O", "O", "O", "O", "O", "O", "O", "O", "O", "O", "O", "Hf", "Hf", "Hf", "Ti", "Ti", "Ti", "Ti", "Ti", "Ti", "Ti", "Hf", "Hf", "Hf", "Sr", "Sr", "Sr", "Sr", "Sr", "Sr", "Sr", "Sr", "Sr", "Sr", "Sr", "Sr", "Sr"], "cell": [[5.683, 0.0, 0.0], [0.0, 5.683, 0.0], [-0.030309, 0.0, 48.302824]], "positions": [[1.295424, 1.628478, 48.094297], [1.167808, 1.678705, 7.732001], [1.16713, 1.678845, 15.882993], [4.009308, 1.162795, 8.581969], [4.005296, 1.160092, 16.741305], [1.617016, 4.378746, 48.101195], [1.673692, 4.520205, 7.732001], [1.672081, 4.519713, 15.887674], [4.515192, 4.004295, 8.581969], [4.513789, 4.006402, 16.748585], [0.499025, 0.141739, 2.042412], [0.547895, 0.162276, 10.196231], [0.541947, 0.165317, 18.344429], [2.357974, 2.954473, 1.994732], [2.293605, 3.003776, 10.196231], [2.304072, 2.99147, 18.34814], [1.153815, 1.692634, 4.475094], [1.167808, 1.678705, 12.660461], [1.121691, 1.705891, 20.768757], [3.99055, 1.151949, 3.641286], [4.009308, 1.162795, 11.810494], [4.003618, 1.168874, 19.983644], [1.683319, 4.529845, 4.461748], [1.673692, 4.520205, 12.660461], [1.61326, 4.46378, 20.752143], [4.522875, 3.991501, 3.639602], [4.515192, 4.004295, 11.810494], [4.501281, 3.995489, 20.019707], [5.133988, 5.517482, 6.110724], [5.135105, 5.520724, 14.274724], [3.384585, 2.677918, 6.104909], [3.389395, 2.679224, 14.274724], [3.289319, 2.787244, 22.503527], [0.007135, -0.026959, 0.004388], [0.0, 0.0, 8.156985], [-0.002924, 0.002968, 16.312983], [2.8415, 2.8415, 8.156985], [2.841862, 2.841077, 16.315457], [-0.015566, 0.003379, 4.066791], [0.0, 0.0, 12.235478], [0.012125, -0.003868, 20.372492], [2.849124, 2.842445, 4.065047], [2.8415, 2.8415, 12.235478], [2.812024, 2.83302, 20.383443], [2.867769, 5.489433, 1.996301], [2.89912, 5.460859, 10.196231], [2.894885, 5.46298, 18.364399], [5.622173, 2.643723, 2.002136], [5.62538, 2.619359, 10.196231], [5.623247, 2.626273, 18.369424], [2.779025, 0.220192, 6.105099], [2.78388, 0.222141, 14.274724], [0.058048, 3.062151, 6.108952], [0.05762, 3.063641, 14.274724], [0.057335, 3.047473, 22.35429], [1.285796, 1.624583, 24.108738], [1.366171, 1.537003, 32.159773], [1.353798, 1.541478, 40.124527], [4.085378, 1.34341, 24.692384], [4.13136, 1.373307, 32.605111], [4.116165, 1.369688, 40.569304], [4.072618, 1.312238, 0.400236], [1.549794, 4.347995, 24.137413], [1.528324, 4.309693, 32.159163], [1.523028, 4.311348, 40.126747], [4.333969, 4.113338, 24.696098], [4.293514, 4.145997, 32.604501], [4.286241, 4.14062, 40.571163], [4.370875, 4.067285, 0.401915], [0.32663, 0.038544, 26.465848], [0.291507, 0.026705, 34.426765], [0.28126, 0.030867, 42.398948], [2.506379, 2.876621, 26.350695], [2.522014, 2.868205, 34.317681], [2.515081, 2.864579, 42.296357], [1.310353, 1.456256, 28.634289], [1.285197, 1.468193, 36.585283], [1.272107, 1.482032, 44.579907], [4.229077, 1.322135, 28.174859], [4.203008, 1.304497, 36.139945], [4.185949, 1.298736, 44.11856], [1.442499, 4.366856, 28.628763], [1.447351, 4.378503, 36.584673], [1.455174, 4.386438, 44.574213], [4.360669, 4.23419, 28.171065], [4.365161, 4.214807, 36.139334], [4.365684, 4.20262, 44.114846], [5.264264, 5.549315, 22.434059], [5.366156, 5.660372, 30.335925], [5.358851, 5.656295, 38.297852], [5.328799, 5.637433, 46.271087], [3.139654, 2.819785, 30.443325], [3.128344, 2.814795, 38.406937], [3.157859, 2.796199, 46.411472], [-0.012862, 0.049372, 24.422717], [-0.011658, 0.0, 32.382137], [-0.019706, -0.001928, 40.359425], [2.88749, 2.882178, 24.395086], [2.829842, 2.8415, 32.382137], [2.820781, 2.839094, 40.347097], [2.777282, 2.823672, 0.007847], [-0.00085, 0.003478, 28.405683], [-0.016321, 0.0, 36.362309], [-0.038988, 0.009099, 44.372574], [2.835414, 2.841386, 28.394035], [2.825179, 2.8415, 36.362309], [2.816388, 2.849226, 44.335934], [2.860126, 5.617951, 26.438125], [2.84555, 5.623068, 34.37019], [2.834578, 5.621432, 42.343444], [5.669857, 2.79222, 26.434862], [5.650971, 2.781568, 34.374256], [5.64128, 2.777259, 42.346402], [2.797946, 0.172703, 22.385817], [2.814577, 0.055643, 30.399142], [2.804808, 0.059932, 38.354428], [2.786137, 0.087612, 46.322936], [0.009476, 2.897441, 30.394358], [-0.000613, 2.901432, 38.350361], [-0.007809, 2.938697, 46.317421]]}}, "run_times": ["r²SCAN relaxation of a strained layer in the DFT code, 4 runs (20 atoms): 29 to 76 s each on 16 vCPUs (AMD EPYC).", "r²SCAN bands and permittivity of a strained layer in the DFT code, 2 runs (20 atoms): 96 to 244 s each on 16 vCPUs (AMD EPYC, Intel Xeon).", "r²SCAN, HSE06, dielectric-dependent hybrid and spin–orbit levels of a strained layer in the DFT code, 2 runs (20 atoms): 155 to 179 s each on 16 vCPUs (AMD EPYC).", "r²SCAN relaxation of the superlattice (120 atoms): 354 s on 16 vCPUs (AMD EPYC)."]}